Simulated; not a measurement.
{"formula": "Hf3TiSi4", "space_group": "Pm", "property": "electric field gradients and quadrupole couplings", "method": {"name": "r²SCAN", "program": "dft", "known_error": "In our tests on 74 crystals, 83 quadrupole couplings of various elements lay typically 10% from the measured ones, and within 25% four times in five, though small ones can be far off."}, "notes": ["The gradients are for atoms at rest. Vzz is the tensor's principal value of largest size. A coupling is the size of eQVzz/h, for the isotope's tabulated quadrupole moment Q (Stone, IAEA, INDC(NDS)-0833, 2021). A site's number counts its element's sites in the structure's order.", "Spin–orbit coupling is left out, which can move the gradients at and beside Hf. In our tests it moved some heavy elements' by next to nothing, and Bi's in Bi₂Se₃ by over half."], "structure": {"cell": {"a": 5.18, "b": 3.734, "c": 6.791, "beta": 90.43}, "sites": [["Hf", "1a", 0, 0, 0], ["Hf", "1a", 0.2456, 0, 0.4992], ["Hf", "1b", 0.499, 0.5, 0.8507], ["Ti", "1b", 0.7484, 0.5, 0.3504], ["Si", "1a", 0.5194, 0, 0.1404], ["Si", "1a", 0.7334, 0, 0.6218], ["Si", "1b", 0.0082, 0.5, 0.7144], ["Si", "1b", 0.2336, 0.5, 0.2207]], "relaxed_in": "r²SCAN", "starting_structure": "a calculated one from the Open Quantum Materials Database"}, "values": {"sites": {"Hf1": {"Vzz_1e21_V_per_m2": -4.85, "asymmetry": 0.22, "isotope": "177Hf", "quadrupole_coupling_size_MHz": 395, "highest_NQR_line_MHz": 84.3}, "Hf2": {"Vzz_1e21_V_per_m2": -4.04, "asymmetry": 0.8, "isotope": "177Hf", "quadrupole_coupling_size_MHz": 330, "highest_NQR_line_MHz": 65.8}, "Hf3": {"Vzz_1e21_V_per_m2": -5.57, "asymmetry": 0.08, "isotope": "177Hf", "quadrupole_coupling_size_MHz": 454, "highest_NQR_line_MHz": 97.2}, "Ti": {"Vzz_1e21_V_per_m2": -0.58, "asymmetry": 0.15, "Vzz_axis": "at 53° to its shortest bond (to Si)", "isotope": "49Ti", "quadrupole_coupling_size_MHz": 3.48, "highest_NQR_line_MHz": 0.744}, "Si1": {"Vzz_1e21_V_per_m2": -1.35, "asymmetry": 0.16}, "Si2": {"Vzz_1e21_V_per_m2": -1.92, "asymmetry": 0.14}, "Si3": {"Vzz_1e21_V_per_m2": -1.86, "asymmetry": 0.31}, "Si4": {"Vzz_1e21_V_per_m2": -1.87, "asymmetry": 0.68}}}, "ground_state": {"method": "r²SCAN", "program": "dft", "energy_above_hull_meV_per_atom": 15, "magnetic_order": "none"}, "notes_on_the_results": {"notes": ["At Hf1, Hf2, Hf3, Si1, Si2, Si3 and Si4, a coarser mesh of k-points may change the gradient by up to a quarter, or by 0.04 × 10²¹ V/m² where it is small."]}, "run_times": {"this_property": ["r²SCAN single point with electric field gradients, 2 runs (8 atoms): 34 s (1,386 k-points) and 55 s (2,880 k-points) on 16 vCPUs (AMD EPYC)."]}}